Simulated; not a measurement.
{"what": "the O 1s and Hf 4f XPS lines at a defect", "defect": "interstitial H", "place": "0.5 Å into the amorphous SiO₂ from interface 2, monoclinic HfO₂(001) over amorphous SiO₂", "stack": "monoclinic HfO₂(001) on amorphous SiO₂", "series": ["XPS lines: interstitial H in a stack of monoclinic HfO₂(001) on amorphous SiO₂, by its depth at interface 2, monoclinic HfO₂(001) over amorphous SiO₂"], "model": "The clean cell has 267 atoms and is 11.5 × 11.6 Å in the plane. It repeats 13 Å of monoclinic HfO₂ and 14 Å of amorphous SiO₂, with no vacuum. The periodic stack has 13 Å of monoclinic HfO₂(001), at its own lattice, and 14 Å of amorphous SiO₂, with two abrupt interfaces and no hydrogen. The glass was melted and quenched between the crystal's faces, with springs to keep the crystal whole, on the learned potential NEP89, and then annealed on the learned potential PET-MAD, while a restraint kept the layers from polarising along the normal. This one was chosen from 8 that r²SCAN relaxed, by their energies, gaps, built-in fields and odd coordinations. r²SCAN aged it by keeping whichever of 377 local disturbances lowered it, and relaxed its atoms and its period. It is one model of many possible local structures.", "method": "XPS binding energies by ΔSCF in VASP 6.6.1, with plane waves to 420 eV and PAW potentials, in the screened hybrid HSE06, the meta-GGA r²SCAN and the GGA PBEsol, each self-consistent. A binding energy is the total energy with one core electron taken from one atom, less the ground state's, with the atoms held. The valence electrons relax about the hole. The hole is spherical and has no spin, and the other core electrons are frozen, so there are no multiplets, spin–orbit splittings, satellites or widths. The structures were relaxed beforehand in our DFT code's HSE06. The runs have the one k-point (¼, ¼, ¼). The electron leaves the cell, and the hole's periodic images are removed by this study's own solution of Komsa and Pasquarello's model, with the layers' calculated optical permittivities. That leaves a lone hole at its nearest interface, with the thick layer on each side going on for ever, and with any layer of under 8.5 Å between them as it is. No layer has free carriers. The defect has the lowest form that a search found near its site, from starts that were built by rule or proposed by learned potentials. It's named as it was built, and its bonds show what it became. Only a few of the added and near atoms have a hole. Most near ones were picked for a bond to an added atom or for the largest change of their potential in our DFT code, so they aren't typical. Each charge has the spin that a search for lower electronic states found in our DFT code, and keeps it with the hole. Of the charges that stayed at the defect, those given are up to three that HSE06 has lowest as the Fermi level crosses the gap of monoclinic HfO₂, with the one at its top, and the neutral one of a bare O vacancy. None under −4 was tried, and those over +4 only for some impurities and added protons. The defect's own images are removed by that model too, with static permittivities, and its cell is lined up with the clean stack at the far atoms. The PAW files are H, Hf_sv_GW, O and Si_GW. VASP's warning from BRMIX comes once, as a charged cell's run starts from neutral atoms' densities, and is harmless there. Where mixing didn't settle, a run went on by direct minimisation, and any error from FEXCP is that first try's.", "known_errors": "Against measurements, this study's HSE06 values (r²SCAN's at metals) were off on average by 0.32 eV (28.4%) in 55 shifts of atoms at interfaces or defects (with the right sign in 50 of the 51 of 0.3 eV or more), 0.33 eV (12.1%) in 16 shifts between layers (with the right sign in 16 of the 16 of 0.3 eV or more) and 0.42 eV (42% of a typical shift of 1 eV) in 38 lines counted from another element's or from a metal's Fermi level. Our marks are 25% with nine right signs in ten for each of the first two groups, and 0.5 eV for the third. By those, the first misses. Without GeO₂'s values, whose miss led us to change Ge's PAW file, the first group was 0.29 eV (26.6%) off, and the first misses. 49 more measured values have no calculated one. A measured peak's assignment to a bonding is itself often inferred, and some were measured on another shell, as Ga's and Ge's 3d. Of the shifts in the first two groups, O's 12 were 0.50 eV (32.1%) off. As a test of the frozen core, HSE06's shifts between gas molecules were set against all-electron ΔSCF in PySCF: O 1s was, on average over 15 shifts, 0.02 eV (1%) off; Hf 4f was, on average over 3 shifts, 0.29 eV (21%) too large. In r²SCAN, a cell of twice the area moved six shifts in three clean stacks by up to 0.04 eV (4% of a shift of 1 eV), and a 4 × 4 mesh of k-points by up to 0.01. A shift between two layers includes this model's interface dipole. Its error can only be judged from the band offsets, which have the functional's own error too. In our DFT code's HSE06 its barrier for holes from monoclinic HfO₂ into amorphous SiO₂, as a mean over its interfaces, is 0.44 eV (43%) under the median of 2 laboratories' measurements. Over this study's defects the size checks average 0.02, 0.03 and 0.07 eV at charges 0, ±1 and ±2 (about 9, 3 and 6% of the initial-state changes), though far-reaching forms have none. At ±3 and ±4, where few have one, the correction for the defect's images averages 0.4 eV (25%). No higher charge has one, so those are the least sure. ", "conventions": "A shift is positive where the binding energy is higher, and counts from a layer's mean line in the clean stack: O 1s and Hf 4f from that of the monoclinic HfO₂. A mean line is that of the layer's regular inner atoms, with their mean initial state and the mean screening of up to three of them. A shift's initial-state part is that of the core's Kohn–Sham level in the ground state, and its final-state part is the rest, which comes from how the hole is screened. Each binding energy is calculated as a difference from the same line in a gas, and put on an absolute scale by the measured O 1s at 539.9 eV in H₂O (as given in Huang, J. Chem. Theory Comput., 20, 7990, 2024). A shift uses no measured value. The valence edge of monoclinic HfO₂ is its bulk's, at the layer's middle in the clean stack, in each functional's own bands, and a crystal's includes spin–orbit coupling. Its distance from this cell's last filled level is our DFT code's, with r²SCAN's for PBEsol. A measurement from the Fermi level is higher by that level's height over the edge. An IAO charge is an atom's charge in our DFT code's intrinsic atomic orbitals, in HSE06, without the hole. Atoms keep their numbers in the clean stack. A depth counts from the plane that divides two layers, which an interface's own atoms can lie on either side of. Interface 1 is monoclinic HfO₂(001) under amorphous SiO₂. Interface 2 is monoclinic HfO₂(001) over amorphous SiO₂. Added atoms follow the last. A change is an atom's binding energy with the defect, less its own in the clean stack. Places in Å count from the defect's centre, with z across the layers. A size check is what a cell of twice the area, relaxed again, would add to a line's initial-state part, going by the potential at that atom in our DFT code's HSE06. The values don't include it.", "mean_lines_of_the_clean_stack": [{"line": "Hf 4f", "layer": "monoclinic HfO₂", "inner_atoms": 30, "of_which_a_hole_counts_in_the_mean": 3, "shift_eV": "the zero", "Hf 4f binding energy from the valence edge of monoclinic HfO₂, less that of gaseous HfF₄ from the vacuum, eV": {"HSE06": -11.63, "r²SCAN": -10.85, "PBEsol": -10.58}, "standard_deviation_of_their_initial_state_shifts_in_PBEsol_eV": 0.09, "slope_of_the_layer's_initial_state_shifts_along_z_in_PBEsol_eV_per_nm": 0.04, "part of the line that is screening by the other layers, in the continuum model, eV": 0.05}, {"line": "O 1s", "layer": "monoclinic HfO₂", "inner_atoms": 50, "of_which_a_hole_counts_in_the_mean": 3, "shift_eV": "the zero", "O 1s binding energy from the valence edge of monoclinic HfO₂, eV": {"HSE06": 527.41, "r²SCAN": 528.12, "PBEsol": 528.53}, "standard_deviation_of_their_initial_state_shifts_in_PBEsol_eV": 0.21, "slope_of_the_layer's_initial_state_shifts_along_z_in_PBEsol_eV_per_nm": 0.04, "part of the line that is screening by the other layers, in the continuum model, eV": 0.05}, {"line": "O 1s", "layer": "amorphous SiO₂", "inner_atoms": 38, "of_which_a_hole_counts_in_the_mean": 3, "shift_eV": {"HSE06": 1.82, "r²SCAN": 1.88, "PBEsol": 1.8}, "O 1s binding energy from the valence edge of monoclinic HfO₂, eV": {"HSE06": 529.23, "r²SCAN": 530.0, "PBEsol": 530.33}, "standard_deviation_of_their_initial_state_shifts_in_PBEsol_eV": 0.17, "slope_of_the_layer's_initial_state_shifts_along_z_in_PBEsol_eV_per_nm": 0.07, "part of the line that is screening by the other layers, in the continuum model, eV": -0.1}], "the_same_atoms_in_the_clean_stack": [{"atom": "O143", "place": "0.3 Å into the monoclinic HfO₂ from interface 2", "bonds_angstrom": {"Hf2": 1.886, "Hf8": 2.033}, "bond_angles_degrees": [115], "iao_charge": -0.7, "O 1s shift, eV": {"HSE06": -0.76, "r²SCAN": -0.72, "PBEsol": -0.69}, "parts_of_PBEsol's_shift_eV": {"initial_state": -0.74, "final_state": 0.05}}, {"atom": "Hf7", "place": "1.7 Å into the monoclinic HfO₂ from interface 2", "bonds_angstrom": {"O131": 1.913, "O125": 2.001, "O99": 2.081, "O258": 2.106, "O103": 2.183, "O119": 2.192}, "iao_charge": 1.5, "Hf 4f shift, eV": {"HSE06": -0.35, "r²SCAN": -0.33, "PBEsol": -0.31}, "parts_of_PBEsol's_shift_eV": {"initial_state": -0.49, "final_state": 0.18}}, {"atom": "Hf2", "place": "1.3 Å into the monoclinic HfO₂ from interface 2", "bonds_angstrom": {"O143": 1.886, "O123": 1.968, "O119": 2.072, "O193": 2.17, "O102": 2.196}, "iao_charge": 1.58, "Hf 4f shift, eV": {"HSE06": 0.02, "r²SCAN": 0.0, "PBEsol": 0.03}, "parts_of_PBEsol's_shift_eV": {"initial_state": -0.17, "final_state": 0.2}}], "with_the_defect": [{"charge": "+1", "net_spin_moment_mu_B": 0, "Fermi levels at which our DFT code's HSE06 has it lowest of the charges that stayed at the defect, in eV over the valence edge of monoclinic HfO₂ where that layer comes nearest, in a gap of 5.68 eV": [0.0, 4.16], "place": "0.5 Å into the amorphous SiO₂ from interface 2", "new_bonds_angstrom": {"O143–H268": 0.97}, "atoms_with_a_hole": [{"atom": "O143", "which": "bonded to the added H", "place": "0.2 Å into the monoclinic HfO₂ from interface 2", "bonds_angstrom": {"H268": 0.966, "Hf2": 1.997, "Hf8": 2.3}, "bond_angles_degrees": [109, 120, 127], "iao_charge": -0.73, "O 1s shift, eV": {"HSE06": 2.17, "r²SCAN": 2.16, "PBEsol": 1.99}, "parts_of_PBEsol's_shift_eV": {"initial_state": 1.11, "final_state": 0.88}, "change_eV": {"HSE06": 2.93, "r²SCAN": 2.88, "PBEsol": 2.68}, "parts_of_PBEsol's_change_eV": {"initial_state": 1.85, "final_state": 0.83}, "size_check_eV": -0.02}, {"atom": "Hf7", "which": "4.0 Å from the defect's centre", "place": "1.7 Å into the monoclinic HfO₂ from interface 2", "bonds_angstrom": {"O131": 1.921, "O125": 1.993, "O99": 2.073, "O258": 2.105, "O103": 2.178, "O119": 2.22}, "iao_charge": 1.51, "Hf 4f shift, eV": {"HSE06": -0.02, "r²SCAN": -0.01, "PBEsol": -0.02}, "parts_of_PBEsol's_shift_eV": {"initial_state": -0.19, "final_state": 0.17}, "change_eV": {"HSE06": 0.32, "r²SCAN": 0.31, "PBEsol": 0.29}, "parts_of_PBEsol's_change_eV": {"initial_state": 0.3, "final_state": -0.01}, "size_check_eV": -0.03}, {"atom": "Hf2", "which": "2.7 Å from the defect's centre", "place": "1.3 Å into the monoclinic HfO₂ from interface 2", "bonds_angstrom": {"O123": 1.939, "O143": 1.997, "O119": 2.02, "O193": 2.093, "O102": 2.213}, "iao_charge": 1.64, "Hf 4f shift, eV": {"HSE06": 1.08, "r²SCAN": 1.01, "PBEsol": 0.96}, "parts_of_PBEsol's_shift_eV": {"initial_state": 0.76, "final_state": 0.2}, "change_eV": {"HSE06": 1.06, "r²SCAN": 1.01, "PBEsol": 0.93}, "parts_of_PBEsol's_change_eV": {"initial_state": 0.93, "final_state": 0.0}, "size_check_eV": -0.02}], "near_atoms_angstrom": {"H268": [0.0, 0.0, 0.0], "O143": [0.3, -0.55, 0.74], "O134": [-1.69, -0.95, -1.11], "O208": [0.14, 0.96, -2.18], "O131": [-0.43, 2.14, 1.31], "O230": [2.29, 1.17, -0.79], "Hf2": [1.98, -0.33, 1.79], "O203": [-2.4, 1.34, -0.34], "Si164": [-1.05, -2.43, -1.16], "Hf8": [-1.23, -1.71, 1.99], "O234": [-0.63, -2.97, 0.33], "Si188": [-2.65, 0.32, -1.5], "Si182": [1.54, 1.75, -2.11], "O226": [0.21, -2.38, -2.15], "O126": [-2.26, 0.03, 2.3], "O102": [0.41, -0.85, 3.27], "Hf4": [-2.35, 1.94, 1.53], "Hf7": [0.94, 3.14, 2.21]}, "PBEsol's initial-state changes of the near atoms' lines, with no hole, eV": {"O143 1s": 1.85, "O134 1s": 0.55, "O208 1s": 0.54, "O131 1s": 0.3, "O230 1s": 0.5, "Hf2 4f": 0.93, "O203 1s": 0.34, "Si164 2p": 0.39, "Hf8 4f": 0.63, "O234 1s": 0.4, "Si188 2p": 0.4, "Si182 2p": 0.43, "O226 1s": 0.37, "O126 1s": 0.32, "O102 1s": 0.34, "Hf4 4f": 0.33}}, {"charge": "−1", "net_spin_moment_mu_B": 0, "Fermi levels at which our DFT code's HSE06 has it lowest of the charges that stayed at the defect, in eV over the valence edge of monoclinic HfO₂ where that layer comes nearest, in a gap of 5.68 eV": [4.17, 5.68], "place": "0.4 Å into the monoclinic HfO₂ from interface 2", "new_bonds_angstrom": {"Hf2–H268": 2.01, "Hf7–H268": 1.94}, "atoms_with_a_hole": [{"atom": "O143", "which": "2.7 Å from the defect's centre", "place": "0.3 Å into the monoclinic HfO₂ from interface 2", "bonds_angstrom": {"Hf2": 1.894, "Hf8": 2.007}, "bond_angles_degrees": [116], "iao_charge": -0.69, "O 1s shift, eV": {"HSE06": -1.27, "r²SCAN": -1.2, "PBEsol": -1.13}, "parts_of_PBEsol's_shift_eV": {"initial_state": -1.18, "final_state": 0.05}, "change_eV": {"HSE06": -0.5, "r²SCAN": -0.48, "PBEsol": -0.45}, "parts_of_PBEsol's_change_eV": {"initial_state": -0.44, "final_state": -0.01}, "size_check_eV": 0.03}, {"atom": "Hf7", "which": "bonded to the added H", "place": "1.6 Å into the monoclinic HfO₂ from interface 2", "bonds_angstrom": {"O131": 1.904, "H268": 1.94, "O125": 2.107, "O99": 2.137, "O258": 2.153, "O119": 2.216, "O103": 2.238}, "iao_charge": 1.41, "Hf 4f shift, eV": {"HSE06": -1.15, "r²SCAN": -1.09, "PBEsol": -1.03}, "parts_of_PBEsol's_shift_eV": {"initial_state": -1.09, "final_state": 0.06}, "change_eV": {"HSE06": -0.8, "r²SCAN": -0.77, "PBEsol": -0.73}, "parts_of_PBEsol's_change_eV": {"initial_state": -0.6, "final_state": -0.13}, "size_check_eV": 0.01}, {"atom": "Hf2", "which": "bonded to the added H", "place": "1.2 Å into the monoclinic HfO₂ from interface 2", "bonds_angstrom": {"O143": 1.894, "H268": 2.012, "O123": 2.06, "O119": 2.069, "O193": 2.212, "O102": 2.247}, "iao_charge": 1.52, "Hf 4f shift, eV": {"HSE06": -0.6, "r²SCAN": -0.59, "PBEsol": -0.54}, "parts_of_PBEsol's_shift_eV": {"initial_state": -0.63, "final_state": 0.09}, "change_eV": {"HSE06": -0.62, "r²SCAN": -0.59, "PBEsol": -0.57}, "parts_of_PBEsol's_change_eV": {"initial_state": -0.46, "final_state": -0.11}, "size_check_eV": 0.04}], "near_atoms_angstrom": {"H268": [0.0, 0.0, 0.0], "Hf7": [-0.69, 1.37, 1.19], "Hf2": [0.18, -1.83, 0.82], "O119": [0.22, -0.35, 2.26], "O230": [0.83, -0.56, -2.08], "O131": [-2.3, 0.61, 0.5], "O193": [2.15, -1.2, 0.03], "O258": [0.39, 2.48, -0.3], "Si172": [2.21, -0.25, -1.33], "O143": [-1.42, -2.3, -0.1], "O139": [2.56, 1.28, -1.04], "Si182": [-0.07, 0.18, -3.18], "O148": [-0.34, 1.71, -2.78], "O103": [1.06, 2.21, 2.3], "Si173": [-0.25, 2.98, -1.75], "O127": [3.05, 0.89, 1.59], "Hf1": [2.4, 2.57, 0.55]}, "PBEsol's initial-state changes of the near atoms' lines, with no hole, eV": {"Hf7 4f": -0.6, "Hf2 4f": -0.46, "O119 1s": -0.32, "O230 1s": -0.73, "O131 1s": -0.64, "O193 1s": -0.34, "O258 1s": -0.57, "Si172 2p": -0.4, "O143 1s": -0.44, "O139 1s": -0.37, "Si182 2p": -0.42, "O148 1s": -0.33, "O103 1s": -0.35, "Si173 2p": -0.37, "O127 1s": -0.27, "Hf1 4f": -0.32}}], "agreement_of_the_functionals_on_the_changes": {"margin": 0.1, "all methods": {"on_each_atom's_sign": {"agree": 6, "disagree": 0}, "on_each_pair's_order": {"agree": 15, "disagree": 0}}, "r²SCAN against HSE06": {"on_each_atom's_sign": {"agree": 6, "disagree": 0}, "on_each_pair's_order": {"agree": 15, "disagree": 0}, "mean_difference": -0.005, "mean_absolute_difference_as_percent_of_the_mean_size": 3.0, "mean_absolute_difference_in_changes_between_atoms_as_percent_of_their_mean_size": 2.7}, "PBEsol against HSE06": {"on_each_atom's_sign": {"agree": 6, "disagree": 0}, "on_each_pair's_order": {"agree": 15, "disagree": 0}, "mean_difference": -0.04, "mean_absolute_difference_as_percent_of_the_mean_size": 9.3, "mean_absolute_difference_in_changes_between_atoms_as_percent_of_their_mean_size": 9.1}}, "median minutes for one hole on 32 CPUs, with each functional starting from the last one's orbitals": {"PBEsol": 7.7, "r²SCAN": 8.3, "HSE06": 41.7}, "run_times": ["single points of the ground state in VASP, in PBEsol, then r²SCAN, then HSE06, 3 runs (267 to 268 atoms): 4,250 to 7,486 s each on 32 vCPUs (AMD EPYC).", "single points with a core hole in VASP, in PBEsol, then r²SCAN, then HSE06, 18 runs (267 to 268 atoms): 3,026 to 4,860 s each on 32 vCPUs (AMD EPYC, Intel Xeon)."]}